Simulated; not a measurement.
{"formula": "NbSe3", "space_group": "P2_1/m", "property": "the elastic constants, and the bulk, shear and Young's moduli", "method": {"name": "small strains, starting from the crystal as relaxed in rVV10", "program": "VASP 6.6.1", "run_in": "rVV10", "as_run": ["VASP strained the relaxed crystal, in rVV10."], "by_quantity": ["bulk modulus: rVV10, Hill's mean"], "in_general": "The cell is strained slightly along each independent direction, its atoms are relaxed, and the elastic constants are read from the stresses, in the ground state's own method and magnetic order. The moduli are Hill's means for a dense polycrystal at 0 K. They say how a perfect crystal gives at first, and nothing of when it yields or breaks. Our DFT code, VASP or ABINIT gives the forces and stresses, and our own scripts fit the constants to them. Outside our DFT code they also relax the atoms, and they correct VASP's stress for its cutoff."}, "notes": ["VASP strained the relaxed crystal, in rVV10."], "caution": "Some of these results are doubtful; see the notes after them.", "structure": {"cell": {"a": 10.213, "b": 3.545, "c": 15.812, "beta": 107.67}, "sites": [["Nb", "2e", 0.0361, 0.25, 0.3818], ["Nb", "2e", 0.3323, 0.25, 0.0396], ["Nb", "2e", 0.3898, 0.25, 0.7057], ["Se", "2e", 0.1234, 0.25, 0.5669], ["Se", "2e", 0.4041, 0.25, 0.2254], ["Se", "2e", 0.4628, 0.25, 0.9061], ["Se", "2e", 0.5776, 0.25, 0.4134], ["Se", "2e", 0.7535, 0.25, 0.5866], ["Se", "2e", 0.7781, 0.25, 0.2518], ["Se", "2e", 0.8284, 0.25, 0.075], ["Se", "2e", 0.841, 0.25, 0.9232], ["Se", "2e", 0.934, 0.25, 0.7385]], "relaxed_in": "rVV10", "starting_structure": "a measured one from the Crystallography Open Database"}, "values": {"bulk_modulus_in_GPa": 45, "shear_modulus_in_GPa": 23, "Young's_modulus_in_GPa": 59}, "notes_on_the_results": {"notes": ["Elastic constants in GPa (atoms relaxed under strains of about 2%, x along a and y in the plane of a and b): C₁₁ = 56.8, C₁₂ = 20.8, C₁₃ = 30.3, C₂₂ = 138, C₂₃ = 24.3, C₃₃ = 84.4, C₄₄ = 27.6, C₅₅ = 22.2, C₆₆ = 16.0, C₁₅ = 0.1, C₂₅ = 3.8, C₃₅ = 12.1, C₄₆ = 10.8.", "A polycrystal, by Hill's mean: bulk modulus 45.2 GPa, shear modulus 22.9 GPa, Young's modulus 58.8 GPa, Poisson's ratio 0.28. The crystal is so anisotropic that the mean is only a rough guide, since Reuss's and Voigt's bounds put the shear modulus between 19.1 and 26.8 GPa.", "A strain moves atoms by up to 0.12 Å, so a constant may depend on the strain's size."]}, "run_times": {"this_calculation": ["The learned potential PET-OMat, finite-difference Hessian to precondition DFT's relaxation, 9 runs (24 atoms): 11 to 19 s each on 4 vCPUs (AMD EPYC), summing to 2.5 min.", "VASP, rVV10 relaxation in a fixed cell for the elastic constants, 9 runs (24 atoms, 384 k-points): from 42 min (4 steps) to 3.2 h (6 steps) on 32 vCPUs, summing to 15 h.", "VASP, rVV10 single point for the elastic constants (24 atoms, 384 k-points): 21 min on 32 vCPUs (AMD EPYC).", "Together these used 478 vCPU-hours."]}}